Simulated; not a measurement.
{"formula": "ScCoSi2", "space_group": "Immm", "property": "orbital make-up of the electronic states", "method": {"name": "r²SCAN, with Löwdin's projections of the states", "program": "our DFT code", "known_error": "In our tests on 61 crystals, our DFT code and VASP agreed within 0.05 eV on a centre and 1 point on a share nine times in ten, but another choice of orbitals often changes a share by 10 to 60% of itself, and typically moves a centre by 0.1 eV, or by 0.3 for an early metal's d and 0.7 for a metal's p."}, "notes": ["Our DFT code projects the states on free atoms' orbitals, made orthogonal by Löwdin's method, and our own script averages over energy, so counts and shares are approximate.", "A shell's centre is the mean energy of the middle 80% of its filled states, over all its element's atoms, and its marks are the means around their 10% and 90% points. Its count includes its share of the bonds, so a formally empty shell has one too.", "Energies are from the Fermi level, and states are counted down to −12 eV, or −17 for Sc 3d and Si 3p. A shell may have gaps between its marks, so its centre is a mean and needn't be a level. Weight in a distant band can pull a mark far out, and the centre too.", "Densities of states are of both spins, and are converged to about 5%, except beside narrow peaks and in dips. Those at the Fermi level are averaged over about 0.1 eV, so beside a steep edge they take in its tail.", "The rest of the states lies in shells that aren't named, such as most elements' outer s, or in no orbital, as between the atoms. Most metals' empty p shells aren't projected on, so their neighbours' counts and shares take in part of that weight.", "The d shell of Sc is wide enough to take in part of the neighbours' states, so its weight in the filled states and at the Fermi level can be too high.", "The remaining notes are on the crystal's structure and ground state.", "r²SCAN puts the magnetic metals Cr, Fe and Co too low in energy beside many of their compounds, so one that has been made can seem unstable, most of all where that element is among its competing phases."], "values": {"filled_shells": {"Sc 3d": {"electrons_per_atom": 2.0, "centre_eV": -2.37, "lower_mark_eV": -7.1, "upper_mark_eV": -0.4}, "Co 3d": {"electrons_per_atom": 8.1, "centre_eV": -2.02, "lower_mark_eV": -3.9, "upper_mark_eV": -0.8}, "Si 3p": {"electrons_per_atom": 2.9, "centre_eV": -3.71, "lower_mark_eV": -7.8, "upper_mark_eV": -1.0}}, "states_at_the_fermi_level_per_eV_per_atom": 0.36, "mean_states_per_eV_per_atom_in_ranges_from_the_fermi_level": {"−1.5 to 0 eV": 0.79, "−0.3 to 0 eV": 0.39, "0 to 0.3 eV": 0.37, "0 to 1.5 eV": 0.33}, "shares_at_the_fermi_level_percent": {"Co 3d": 36, "Sc 3d": 31, "Si 3p": 23, "the rest": 11}, "states_at_the_fermi_level_per_eV_per_atom_of_its_element": {"Sc 3d": 0.45, "Co 3d": 0.52, "Si 3p": 0.16}}, "structure": {"cell": {"a": 3.891, "b": 8.153, "c": 14.66}, "sites": [["Sc", "4g", 0, 0.2369, 0], ["Sc", "4i", 0, 0, 0.2078], ["Co", "8l", 0, 0.2507, 0.3542], ["Si", "4i", 0, 0, 0.4155], ["Si", "4j", 0.5, 0, 0.0785], ["Si", "8l", 0, 0.3396, 0.1981]], "relaxed_in": "r²SCAN", "starting_structure": "a calculated one from the Alexandria database"}, "ground_state": {"method": "r²SCAN", "program": "our DFT code", "energy_above_hull_meV_per_atom": 49, "magnetic_order": "none"}, "notes_on_the_results": {"notes": ["Within 1.5 eV of the Fermi level the density of states, per eV and atom and averaged over about 0.1 eV, is highest (1.63) at the lower end of that range. Within 1.5 eV of the Fermi level it is lowest (0.26) at +1.05 eV.", "The remaining notes are on the crystal's structure and ground state.", "The crystal lies 49 meV per atom above another structure of this formula, one from our own calculations in space group P6_3/mmc."]}, "run_times": {"this_property": ["Our DFT code, r²SCAN single point with density of states (16 atoms, 10×10×10 k-mesh, 18×18×18 k-mesh for the density of states): 3.8 min on 16 vCPUs (Intel Xeon)."]}}